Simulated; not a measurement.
{"formula": "Mo(S2O5)(SO4)", "space_group": "Cc", "property": "Bader charges", "method": {"name": "r²SCAN+U (U = 2.7 eV on Mo), with Bader's analysis of the density", "program": "our DFT code", "known_error": "In our tests on over 100 crystals, our DFT code's and VASP's mean charges of an element differed by 0.01 e in the median, and by about 0.3 e at most, in perchlorates, where our DFT code's match a calculation with all the electrons."}, "notes": ["Sites are numbered by element in the order of the structure's list, and are given only where an element's atoms differ by 0.05 e or more.", "A Bader charge is not an oxidation state: in a salt it's usually smaller, and in an alloy it also counts how the atoms share the space.", "Our own script averages the atoms' charges, and gives any maximum of the density on a bond between two like atoms of a non-metal or metalloid to those atoms.", "The remaining notes are on the crystal's structure and ground state.", "The gap in r²SCAN+U may be too narrow, but a U on Mo or W can also open a gap in a crystal that is really a metal.", "r²SCAN+U can choose the wrong magnetic order, or give one to a crystal that really has none."], "values": {"mean_charges_e": {"Mo": 2.48, "S": 3.06, "O": -1.3}, "charges_of_unlike_sites_e": {"S1": 2.64, "S2": 4.02, "S3": 2.54, "O1": -1.32, "O2": -1.28, "O3": -1.28, "O4": -1.36, "O5": -1.15, "O6": -1.37, "O7": -1.28, "O8": -1.32, "O9": -1.32}, "mean_basin_volumes_Å3": {"Mo": 10.8, "S": 10.3, "O": 15.6}}, "structure": {"cell": {"a": 13.615, "b": 7.987, "c": 9.104, "beta": 128.38}, "sites": [["Mo", "4a", 0, 0.2499, 0], ["S", "4a", 0.0911, 0.0418, 0.7987], ["S", "4a", 0.251, 0.4873, 0.2447], ["S", "4a", 0.3604, 0.0115, 0.6257], ["O", "4a", 0.073, 0.0483, 0.947], ["O", "4a", 0.0791, 0.147, 0.2545], ["O", "4a", 0.1561, 0.3621, 0.0876], ["O", "4a", 0.192, 0.4173, 0.8024], ["O", "4a", 0.2385, 0.0732, 0.912], ["O", "4a", 0.3149, 0.4282, 0.6879], ["O", "4a", 0.3405, 0.3583, 0.4021], ["O", "4a", 0.4102, 0.1504, 0.2345], ["O", "4a", 0.4437, 0.0463, 0.5745]], "relaxed_in": "r²SCAN+U (U = 2.7 eV on Mo)", "starting_structure": "a calculated one from the Alexandria database"}, "ground_state": {"method": "r²SCAN+U", "program": "our DFT code", "energy_above_hull_meV_per_atom": 66, "magnetic_order": "antiferromagnetic"}, "notes_on_the_results": {"notes": ["The basins leave out 6% of the cell, where the density is under 0.001 electrons per bohr³."]}, "run_times": {"this_property": ["Our DFT code, r²SCAN+U single point with Bader charges (26 atoms, 100 k-points, spin-polarised): 1.9 min on 16 vCPUs (AMD EPYC)."]}}